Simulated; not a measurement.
{"formula": "Ba2In2O5", "space_group": "C2/m", "property": "spin–orbit splittings at the band edges", "method": {"name": "r²SCAN with spin–orbit coupling", "program": "dft", "known_error": "In our tests on 11 semiconductors with no atom heavier than tellurium, r²SCAN's split-off energies were typically 5% under the measured ones (in Carrier and Wei, arXiv:cond-mat/0403409), while its gaps are usually too narrow, and its spin splittings have had only one test against measurement (Sakano et al., arXiv:1205.3005)."}, "notes": ["The bands, and so the gap, were made self-consistent with spin–orbit coupling, with no atom moved.", "The crystal has an inversion, which with time reversal keeps every level twofold, so no band's spins are split.", "Coordinates of k are in the reciprocal axes of the conventional cell.", "The remaining notes are on the crystal's structure and ground state.", "The gap of an oxide of Zn, Cd, In or tetravalent Sn in r²SCAN is often half the real one."], "caution": "The crystal's structure or ground state is in some doubt; see the notes after the results.", "structure": {"cell": {"a": 11.829, "b": 4.347, "c": 6.357, "beta": 108.98}, "sites": [["Ba", "4i", 0.3905, 0, 0.6743], ["In", "4i", 0.1463, 0, 0.8779], ["O", "2a", 0, 0, 0], ["O", "4i", 0.1527, 0, 0.561], ["O", "4i", 0.3348, 0, 0.0669]], "relaxed_in": "r²SCAN", "starting_structure": "a calculated one from the Alexandria database"}, "values": {"r²SCAN_gap_without_the_coupling_eV": 2.32, "r²SCAN_gap_with_the_coupling_eV": 2.32, "valence_top_at": "near k = (0.5, 0.49, −0.06)", "conduction_bottom_at": "Γ", "valence_spin_splitting_meV": 0, "valence_spin_splitting_coefficient_α_eV_Å": 0, "conduction_spin_splitting_meV": 0, "conduction_spin_splitting_coefficient_α_eV_Å": 0}, "measured": ["Measured on Ba2In2O5 (Ima2): optical gap 2.94 eV (at an unstated temperature, by diffuse reflectance spectroscopy, on a polycrystal)."], "ground_state": {"method": "r²SCAN", "program": "dft", "energy_above_hull_meV_per_atom": 65, "magnetic_order": "none"}, "notes_on_the_results": {"notes": ["Without the coupling, neither edge is a threefold level that lies clear of the other bands, so no split-off energy is given.", "The remaining notes are on the crystal's structure and ground state.", "Another structure of this formula, one from the Materials Project in space group Ima2, lies 63 meV per atom below the crystal."]}, "run_times": {"this_property": ["r²SCAN+SOC single point with band energies (9 atoms, 72 k-points, with a search for the band edges over many further k-points): 12 s on 16 vCPUs (AMD EPYC)."]}}